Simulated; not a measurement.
{"formula": "CdInAsS", "space_group": "R3m", "property": "point defect", "of": {"defect": "As vacancy"}, "method": {"name": "DD-RSH-CAM supercell at one k-point, with the atoms held where r²SCAN+rVV10 left them after a search in PBEsol, and corrected for its size", "program": "VASP 6.6.1, with our DFT code for the band gap and the permittivities, our DFT code for the step to the valence-band top, and pydefect 0.10.1 for the correction", "known_error": "Seven anion vacancies' levels were 0.2 eV from measured ones on average. Any check of this hybrid's levels against measurement, here or in the notes, used r²SCAN's step from the supercell's highest filled level to the valence-band top. None was repeated with the hybrid's own step, which is used here. That step is calculated in our DFT code, and is taken to be the same in VASP."}, "notes": ["Charges from +3 to −1 were calculated, in a supercell of 48 atoms whose images lie 11.2 Å apart. There, at one mean-value k-point, away from Γ, VASP relaxed 13 defect structures with PBEsol, and then, with r²SCAN+rVV10, the best at each charge that the defect held. A relaxation stops, often at its first step in the second functional, once it is predicted to gain under 4 meV more in the first or 8 meV in the second, and that gain is counted. One that runs out of steps may have up to 50 meV left. The size correction (after Kumagai and Oba) uses a static permittivity of 11.4 to 12.4 by axis.", "Only the nearest neighbours are listed, so longer bonds may be left out."], "caution": "Some of these results are doubtful; see the notes after them.", "values": {"host_band_gap_eV": 1.09, "stable_charges": null, "transition_levels": [{"charges": "+3/+1", "above_valence_band_eV": 0.14, "below_conduction_band_eV": 0.95}, {"charges": "+1/0", "above_valence_band_eV": null, "below_conduction_band_eV": null}, {"charges": "0/-1", "above_valence_band_eV": null, "below_conduction_band_eV": null}]}, "structure": {"cell": {"a": 4.232, "c": 20.628}, "sites": [["Cd", "3a", 0, 0, 0], ["In", "3a", 0, 0, 0.4981], ["As", "3a", 0, 0, 0.8733], ["S", "3a", 0, 0, 0.3753]], "relaxed_in": "r²SCAN+rVV10", "starting_structure": "a calculated one, made by putting other elements into a structure from the Materials Project or the Crystallography Open Database and relaxing it with the learned potential PET-OMat"}, "ground_state": {"method": "r²SCAN+rVV10", "program": "our DFT code", "energy_above_hull_meV_per_atom": 20, "magnetic_order": "none"}, "notes_on_the_results": {"notes": ["VASP then ran DD-RSH-CAM on five of the defect's structures and on the perfect cell, with the atoms held. Those are the states that were stable in r²SCAN or might become so, and the hybrid hasn't tested any other charge. The valence-band top is the perfect cell's highest level, moved by DD-RSH-CAM's own step from its k-point to the true top, and the gap of 1.1 eV is DD-RSH-CAM's by our DFT code. The step from the perfect cell's highest filled level to the valence-band top is 0.34 eV, by two DD-RSH-CAM runs in our DFT code on r²SCAN+rVV10's structures: the perfect supercell at its one k-point, and the crystal's own cell on a k-mesh. Having only one k-point shifts that level, usually downwards through the exact exchange, and counting the step from it cancels that error. DD-RSH-CAM's share of exact exchange falls from 100% at short range to 12% at long range, which is the inverse of the crystal's electronic permittivity, and is half way between at 0.4 Å.", "The level (+3/+1) lies 0.14 eV above the valence-band top and 0.95 eV below the conduction-band bottom. It takes more than one electron at once (negative U), and there the charge +2 lies 0.35 eV higher.", "At a charge of +3, its 3 nearest In (at first 2.59 Å away) move about 0.55 Å outwards, and its nearest Cd (at first 2.61 Å away) moves about 0.7 Å outwards. At a charge of +1, its 3 nearest In (at first 2.59 Å away) move by up to 0.5 Å outwards and 0.5 Å inwards, and its nearest Cd (at first 2.61 Å away) moves about 0.65 Å outwards. At a charge of 0, with one unpaired electron and 49% of the atoms' spin on two In, its 3 nearest In (at first 2.59 Å away) move by 0.3 to 0.7 Å inwards, and its nearest Cd (at first 2.61 Å away) moves about 0.65 Å outwards. At a charge of −1, one In atom nearby moves 1.0 Å towards the site, and then has 1 S at 2.61 Å, 2 As at 2.80 Å and 2 In at 2.97 Å, while 2 other In atoms move 0.5 Å towards the site.", "That near the valence-band top, and at so high a charge, (+3/+1) may not lie in the gap at all, given the error of the correction for the cell's size.", "The study in r²SCAN has these doubts, which the hybrid hasn't tested. With the Fermi level at the valence-band top, S on As's site and a distant vacancy of S together cost 0.9 eV less, so there this vacancy may turn into such a pair.", "The charge 0 is stable by only 0.05 eV, which is within this method's error, so it may not be stable at all.", "Separate calculations, on this crystal or similar ones, suggest that, at a charge of 0, the vacancy may have a lower structure than this search found, in which an atom of another element has left its own site for the empty one. So the values that this is estimated to change most aren't given, and others may be off by some tenths of an eV. The other values and notes are for the structures that were found, which may persist behind a barrier that wasn't calculated.", "The remaining notes are on the crystal's structure and ground state.", "At its size, the gap in r²SCAN+rVV10 is typically 20 to 40% too narrow, by our tests, and can be under half the real one."]}, "run_times": {"this_property": ["Our DFT code, r²SCAN DFPT permittivity and Born charges with their ground state (4 atoms, 392 k-points, further k-points of its own for the field's response): 1.8 min on 4 vCPUs (Intel Xeon 6975P-C).", "Our DFT code, RPA@r²SCAN dielectric matrix at one q-point with its ground state (4 atoms, 4 k-points, 957 empty bands, 150 eV screening cutoff): 7 s on 16 vCPUs (AMD EPYC).", "Our DFT code, DD-RSH-CAM single point (4 atoms, 196 k-points): 33 s on 16 vCPUs (Intel Xeon).", "Our DFT code, DD-RSH-CAM's screened stand-in single point with band energies (4 atoms, 196 k-points, bands at 1 k-point): 58 s on 16 vCPUs (AMD EPYC).", "Our DFT code, r²SCAN single point, 2 runs (4 atoms): 3 s (108 k-points) and 4 s (392 k-points) on 4 vCPUs.", "Our DFT code, r²SCAN single point with band energies, 4 runs (4 atoms, 242 k-points): from 5 s (bands at 19 k-points) to 9 s (bands at 150 k-points) on 4 vCPUs (Intel Xeon), summing to 28 s.", "Our DFT code, HSE06 single point with band energies (4 atoms, 196 k-points, bands at 1 k-point): 35 s on 16 vCPUs (AMD EPYC).", "Our DFT code, r²SCAN single point with band energies (4 atoms, 196 k-points, bands at 4 k-points): 7 s on 4 vCPUs (AMD EPYC).", "Our DFT code, r²SCAN DFPT Γ-point phonons, permittivity and Born charges with their ground state (4 atoms, 392 k-points, further k-points of its own for the field's response): 40 s on 16 vCPUs (AMD EPYC).", "pydefect, finite-size charge corrections, 18 runs: 2 to 3 s each on 4 vCPUs (AMD EPYC), summing to 42 s.", "Our DFT code, DD-RSH-CAM single point of the perfect supercell for the step to the valence-band top (48 atoms, 1 k-point): 14 s on 16 vCPUs (Intel Xeon).", "Our DFT code, DD-RSH-CAM single point with band edges for the step to the valence-band top (4 atoms, 196 k-points): 9 s on 16 vCPUs (Intel Xeon).", "Its runs, timed or not, include those on the perfect crystal, and the semilocal search for the defect's structures."]}}